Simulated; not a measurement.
{"formula": "Rb3SiF7", "space_group": "P4/mbm", "property": "Seebeck coefficient against doping and temperature", "of": {"carriers": "electrons"}, "method": {"name": "Boltzmann equation at a constant relaxation time, on HSE06's bands with spin–orbit coupling, as our own script fitted them to its levels and r²SCAN's", "program": "The DFT code and BoltzTraP2 26.3.1", "known_error": "In our only tests with gaps over 1 eV in r²SCAN, on three oxides and TiCoSb, whose gaps reach 2.2 eV, it fell short of all 14 measured coefficients, typically by a third."}, "notes": ["BoltzTraP2 interpolated the bands from 104 k-points that symmetry leaves distinct, and misses further points near the edges by about 1 meV.", "Each mass is that of one parabolic band with as many electrons and the same conductivity or Seebeck coefficient.", "The values without an axis are for grains of all orientations side by side.", "While one sign of carrier conducts, the coefficient depends on how the relaxation time changes with energy, and not on its length. The second set of values has scattering in proportion to the density of states, which in doped crystals missed measurements by more, nearly always falling short, and sometimes had the wrong sign.", "The highest power factor is sought among the dopings of 10¹⁷ to 10²¹ per cm³ that give the coefficient the carriers' own sign, and leave the Fermi level within 0.5 eV of the gap.", "Doping only moves the Fermi level in the static crystal's bands, which is crude at 10²¹ per cm³. Phonon drag and polarons are left out, and whether the crystal can be so doped or so heated isn't calculated.", "The remaining notes are on the crystal's structure and ground state.", "The gap of a halide in r²SCAN is typically 25 to 35% too narrow, by our tests."], "caution": "Some of these results are doubtful; see the notes after them.", "values": {"net_doping_per_cm3": [1e+18, 1e+19, 1e+20, 1e+21], "seebeck_coefficient_microvolt_per_K": {"300 K": [-402, -213, -71, null], "600 K": [-495, -300, -124, null], "900 K": [-547, -350, -164, null]}, "seebeck_coefficient_with_scattering_by_density_of_states_microvolt_per_K": {"300 K": [-349, -167, -51, null], "600 K": [-447, -254, -93, null], "900 K": [-500, -305, -126, null]}, "seebeck_coefficient_by_axis_microvolt_per_K": {"a": {"300 K": [-401, -212, -72, null], "600 K": [-496, -300, -125, null], "900 K": [-548, -351, -165, null]}, "c": {"300 K": [-404, -214, -69, null], "600 K": [-494, -299, -123, null], "900 K": [-546, -349, -164, null]}}, "conductivity_over_relaxation_time_1e18_per_ohm_m_s": {"300 K": [0.056, 0.55, 5.5, null], "600 K": [0.055, 0.55, 5.5, null], "900 K": [0.055, 0.54, 5.4, null]}, "conductivity_over_relaxation_time_by_axis_1e18_per_ohm_m_s": {"a": {"300 K": [0.056, 0.55, 5.5, null], "600 K": [0.055, 0.55, 5.5, null], "900 K": [0.055, 0.55, 5.4, null]}, "c": {"300 K": [0.056, 0.56, 5.5, null], "600 K": [0.055, 0.55, 5.4, null], "900 K": [0.054, 0.54, 5.3, null]}}, "fermi_level_above_the_conduction_band_bottom_eV": {"300 K": [-0.05, 0.02, 0.15, null], "600 K": [-0.17, -0.04, 0.14, null], "900 K": [-0.3, -0.11, 0.12, null]}, "conductivity_mass_in_electron_masses": {"300 K": [0.5, 0.51, 0.51, null], "600 K": [0.51, 0.51, 0.51, null], "900 K": [0.52, 0.52, 0.52, null]}, "seebeck_mass_in_electron_masses": {"300 K": [0.49, 0.5, 0.52, null], "600 K": [0.51, 0.51, 0.51, null], "900 K": [0.51, 0.51, 0.5, null]}, "highest_power_factor_over_relaxation_time_1e10_W_per_m_K2_s": {"300 K": 3.0, "600 K": 8.5, "900 K": 15}, "doping_at_that_power_factor_per_cm3": {"300 K": 4e+19, "600 K": 9e+19, "900 K": 1e+20}, "seebeck_coefficient_at_that_power_factor_microvolt_per_K": {"300 K": -120, "600 K": -135, "900 K": -142}, "gap_of_these_bands_eV": 8.04}, "structure": {"cell": {"a": 7.882, "c": 5.816}, "sites": [["Rb", "2a", 0, 0, 0], ["Rb", "4h", 0.1926, 0.6926, 0.5], ["Si", "2d", 0, 0.5, 0], ["F", "2b", 0, 0, 0.5], ["F", "4g", 0.1519, 0.6519, 0], ["F", "8k", 0.3929, 0.8929, 0.2076]], "relaxed_in": "r²SCAN", "starting_structure": "a measured one from the Crystallography Open Database"}, "ground_state": {"method": "r²SCAN", "program": "dft", "energy_above_hull_meV_per_atom": 0, "magnetic_order": "none"}, "notes_on_the_results": {"notes": ["The bands are r²SCAN's, corrected by a fit to HSE06's own levels at 36 k-points. Near the edges the fit misses a point that is left out of it by about 1 meV, on average.", "The bands have a gap of 8.04 eV, against a gap of 6.81 eV in r²SCAN with spin–orbit coupling.", "Within 0.3 eV of their bottom, the conduction bands have minima at Γ (one valley).", "A null Seebeck coefficient at one doping is where the Fermi level would lie over 0.5 eV beyond the gap, which wasn't calculated."]}, "run_times": {"this_property": ["r²SCAN+SOC single point with band energies, 4 runs (22 atoms, 24 k-points): from 20 s (bands at 6 k-points) to 58 s (bands at 37 k-points) on 16 vCPUs (Intel Xeon), summing to 2.6 min.", "Gaussian-process model of a hybrid's correction to the bands, 3 runs: 1 s each on 4 vCPUs (AMD EPYC), summing to 3 s.", "HSE06+SOC single point with band energies, 5 runs (22 atoms, 3×3×3 k-mesh, bands at 6 k-points, light settings): 39 s to 2.5 min each on 32 vCPUs, summing to 9.4 min.", "BoltzTraP2, band interpolation and Boltzmann transport (22 atoms, 8 bands, 104 irreducible k-points): 2 s on 4 vCPUs (AMD EPYC).", "BoltzTraP2, band interpolation and search for valleys (22 atoms, 8 bands, 104 irreducible k-points): 1 s on 4 vCPUs (AMD EPYC).", "Together these used 5.7 vCPU-hours."]}}